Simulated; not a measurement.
{"formula": "Ba2SnO2Se2", "space_group": "I4/mmm", "property": "Mössbauer parameters", "of": {"nucleus": "119Sn"}, "method": {"name": "r²SCAN", "program": "dft", "known_error": "In our tests its isomer shifts missed 27 measured ones by 0.12 mm/s on average, and its splittings were typically a quarter off, and too large for tin(II)."}, "notes": ["The parameters are for atoms at rest. Velocities are for the γ ray of 23.87 keV. The splitting has the sign of eQVzz, for the excited level's tabulated quadrupole moment Q of −132 mb (Stone, IAEA, INDC(NDS)-0833, 2021).", "The isomer shift is against CaSnO₃ or SnO₂, from the density at the nucleus by a straight line that is fitted to the measured shifts of 27 sites. How well it ranks similar crystals hasn't been tested.", "Spin–orbit coupling is left out, which can move the gradients at and beside Sn. In our tests it moved some heavy elements' by next to nothing, and Bi's in Bi₂Se₃ by over half.", "The remaining notes are on the crystal's structure and ground state.", "With spin–orbit coupling a gap in r²SCAN is usually too narrow, so it needn't be nearer the real one than the gap without."], "caution": "The crystal's structure or ground state is in some doubt; see the notes after the results.", "values": {"sites": {"Sn": {"isomer_shift_mm_per_s": 0.96, "quadrupole_splitting_mm_per_s": 1.03, "Vzz_1e21_V_per_m2": -12.4, "asymmetry": 0, "Vzz_axis": "along c"}}}, "structure": {"cell": {"a": 4.44, "c": 16.037}, "sites": [["Ba", "4e", 0, 0, 0.3802], ["Sn", "2a", 0, 0, 0], ["O", "4c", 0, 0.5, 0], ["Se", "4e", 0, 0, 0.164]], "relaxed_in": "r²SCAN", "starting_structure": "a calculated one from the Alexandria database"}, "ground_state": {"method": "r²SCAN", "program": "dft", "energy_above_hull_meV_per_atom": 88, "magnetic_order": "none"}, "notes_on_the_results": {"notes": ["By Löwdin's projections, Sn's valence shell holds 1.00 s and 1.67 p electrons, of which the p orbital along the axis of Vzz holds 0.66 electrons, and the two across it 0.50 each on average. These counts move charge from anions to cations, so they compare only between sites with like neighbours, and to about 0.03 electron. In our tests an imbalance of under 0.2 electron followed the gradient poorly. In a few test crystals an s electron was worth about +3.6 mm/s of shift, and a p electron −0.4.", "The remaining notes are on the crystal's structure and ground state.", "In r²SCAN, a gap as narrow as this crystal's is often half the real one, or less."]}, "run_times": {"this_property": ["r²SCAN single point with electric field gradients (7 atoms, 243 k-points): 7 s on 4 vCPUs (AMD EPYC).", "r²SCAN single point (7 atoms, 243 k-points): 9 s on 4 vCPUs (AMD EPYC).", "Together these used 64 vCPU-seconds."]}}